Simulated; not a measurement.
{"formula": "Y8PTe4Se3", "space_group": "R-3m", "property": "optical response and colour of a metal", "method": {"name": "r²SCAN+rVV10", "program": "dft", "known_error": "In our tests on 21 metals, its reflectance near 633 nm missed the measured one by 4 percentage points in the median, but by 19 to 28 in copper, TiN and AuAl₂, and in an earlier test by 38 in VN."}, "notes": ["The spectrum is that of independent particles, without local fields or spin–orbit coupling. The free electrons' damping isn't calculated, but taken as 0.1 eV. The transitions between bands are smeared by 0.1 eV, and their lifetimes, which would smooth peaks and dips, are left out.", "A reflectance is a flat surface's at normal incidence, and the colour is that of its mirror reflection in daylight. They and ε are means over polarisations. The film is free-standing and has that mean ε, and the sunlight is AM1.5G. The sphere is far smaller than the wavelength, and a value for a range is a mean over photon energy. The dip is the lowest clear local minimum from 390 to 750 nm, and its place is only rough.", "The lowest plasmon is taken as the first energy at which ε₁ rises through zero with an ε₂ under 2, or under 5 if that zero is sharp. The strongest peak of energy loss can lie far higher. Over 8 eV ε₁ often grazes zero, so the plasmon can be many eV wide, and another zero could have counted. Its energy hasn't been tested against measurement."], "structure": {"cell": {"a": 8.323, "c": 20.933}, "sites": [["Y", "6c", 0, 0, 0.2609], ["Y", "18h", 0.1595, 0.8405, 0.0708], ["P", "3a", 0, 0, 0], ["Te", "3b", 0, 0, 0.5], ["Te", "9d", 0.5, 0, 0.5], ["Se", "9e", 0.5, 0, 0]], "relaxed_in": "r²SCAN+rVV10", "starting_structure": "a calculated one from the Alexandria database"}, "values": {"unscreened_plasma_energy_of_free_electrons_eV": 2.92, "least_unscreened_plasma_energy_over_polarisations_eV": 2.16, "polarisation_of_plasmon_and_onset": "across c", "lowest_plasmon_eV": 16.4, "interband_onset_eV": null, "reflectance_percent": {"450 nm": 19, "550 nm": 30, "633 nm": 44, "650 nm": 47}, "permittivity_at_633_nm": {"ε1": -1.9, "ε2": 7.5}, "dip_in_reflectance": {"wavelength_nm": 420, "reflectance_percent": 19}, "interband_ε2": {"0.5 eV": 61, "0.75 eV": 24, "1 eV": 13, "1.25 eV": 11, "1.5 eV": 15, "2 eV": 7.0, "3 eV": 3.6, "5 eV": 8.9}, "plasmonic_quality_−ε1/ε2_at_633_nm": 0.25, "colour_CIELAB": {"L*": 63, "a*": 9, "b*": 18, "C*": 20}, "sunlight_absorbed_by_an_opaque_piece_percent": 52, "daylight_through_a_10_nm_film_percent": 58, "width_of_hyperbolic_range_eV": 0.63, "absorption_of_a_small_sphere_in_water_um2_per_um3": {"400 to 700 nm": 26, "700 to 1350 nm": 10}, "mean_interband_ε2_from_800_to_2500_nm": 20}, "ground_state": {"method": "r²SCAN+rVV10", "program": "dft", "energy_above_hull_meV_per_atom": 19, "magnetic_order": "none"}, "notes_on_the_results": {"notes": ["The free electrons' plasma energy is 2.92 eV (3.2 across c and 2.2 along c). The plasmon is given for light polarised across c, where the crystal conducts best. That polarisation's ε₁ first rises through zero at 2.15 eV, but with an ε₂ of 3.6 that is too damped to count as a plasmon. With such a loss a zero counts only if its width is under a fifth of its energy, and this one's width is 0.94 eV. The lowest zero that is sharp, or has little loss, is the plasmon at 16.40 eV.", "Up to 8 eV, the mean ε₂ of the transitions between bands has local peaks of 15 at 1.5 eV and 8.9 at 5.0 eV. For light polarised across c, the ε₂ of the transitions between bands is already over 1 at 0.3 eV, the lowest energy that is looked at, so no onset is given. A clear window, in which it stays under 1 just above the plasmon, is looked for only where the plasmon lies under 5 eV.", "At 633 nm, by axis, ε is −1.8 + 4.0i across c and −2.2 + 15i along c. Depending on the polarisation, it reflects 40% across c and 52% along c, a contrast of 11 points by the unrounded values.", "Between 0.5 and 5 eV, a small sphere of it in water absorbs with its most prominent peak at 1.92 eV, where its cross-section for each volume is 34 μm² per μm³ and ε is −2.1 + 4.1i. The sphere's plasmon needs ε₁ near −3.5 and a small ε₂.", "From 0.72 eV to 1.35 eV the crystal is hyperbolic: ε₁ is negative for one polarisation and positive for another, and in both larger in size than ε₂. The loss matters least at 1.16 eV, where ε is −17 + 10i across c and 24 + 9.8i along c. Its lower end is set by the positive ε₁, and just beyond it ε is 6.1 + 6.5i along c. Its upper end is set by the positive ε₁, and just beyond it ε is 23 + 23i along c."]}, "run_times": {"this_property": ["r²SCAN+rVV10 single point with independent-particle optics (16 atoms, 196 k-points, 259 bands, k·p interpolation between the k-points): 63 s on 16 vCPUs (Intel Xeon)."]}}